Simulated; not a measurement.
{"formula": "C25H24AgN8O3P", "space_group": "P1", "property": "relaxed structure and formation energy", "method": {"name": "r²SCAN+rVV10", "program": "dft", "known_error": "On molecular and organic crystals with hydrogen in our tests, none with a Hubbard U, it put 14 formation energies 0.1 eV per atom below their measured enthalpies, and made volumes 5% too small, on average. Its competing phases and elements may have used one too. Put on one zero, their energies agreed within 0.13 meV per atom in nine of ten, but about one magnetic run in fifty ended in another state."}, "notes": ["The hull is built from a list of measured and predicted phases of these elements, in the same method. Most of those were relaxed by a learned potential and then loosely by DFT, which in a few left the potential's cell as it was.", "In our tests the cohesive energies of 22 transition metals missed by 0.4 eV per atom on average, and a compound carries its elements' errors in proportion.", "The formation energy leaves out zero-point energy, which matters with so much hydrogen.", "An organic compound can lie far above the hull and still keep, since its bonds change only over high barriers.", "The groups are judged by their atoms' distances, and leave out bonds to metals.", "A label such as C1 counts that element's sites, in the structure's order.", "The formation energy is relative to fcc Ag, graphite, black P (measured enthalpies usually start from red P or else from white P, which lies higher), O₂ molecules, N₂ molecules and H₂ molecules.", "Our list of phases has no other structure of this formula, so none was compared.", "r²SCAN+rVV10 puts Cu's and Ag's filled d levels too high, so such a compound's gap is typically 0.6 to 1.1 eV too narrow, and can close."], "structure": {"cell": {"a": 8.112, "b": 8.931, "c": 10.357, "alpha": 75.56, "beta": 67.96, "gamma": 66.97}, "sites": [["Ag", "1a", -0.0044, -0.0025, -0.0022], ["C", "1a", 0.0219, 0.7879, 0.4612], ["C", "1a", 0.036, 0.1905, 0.3606], ["C", "1a", 0.0507, 0.3324, 0.3808], ["C", "1a", 0.0782, 0.8417, 0.3175], ["C", "1a", 0.1398, 0.6488, 0.5181], ["C", "1a", 0.1786, 0.634, 0.8676], ["C", "1a", 0.255, 0.755, 0.2325], ["C", "1a", 0.315, 0.5624, 0.4326], ["C", "1a", 0.3586, 0.1437, 0.9766], ["C", "1a", 0.3474, 0.0055, 0.5491], ["C", "1a", 0.3727, 0.616, 0.2898], ["C", "1a", 0.3788, 0.7528, 0.8142], ["C", "1a", 0.4369, 0.2122, 0.0425], ["C", "1a", 0.4312, 0.1058, 0.5654], ["C", "1a", 0.4337, 0.9146, 0.4358], ["C", "1a", 0.6026, 0.1138, 0.4691], ["C", "1a", 0.6038, 0.9236, 0.3385], ["C", "1a", 0.6471, 0.5532, 0.6591], ["C", "1a", 0.6902, 0.0222, 0.3558], ["C", "1a", 0.8073, 0.1316, 0.7449], ["C", "1a", 0.8446, 0.3296, 0.7954], ["C", "1a", 0.8813, 0.3457, 0.1874], ["C", "1a", 0.8919, 0.4882, 0.2098], ["C", "1a", 0.952, 0.1959, 0.2636], ["C", "1a", 0.9779, 0.4814, 0.3061], ["P", "1a", 0.923, 0.0158, 0.2355], ["O", "1a", 0.6763, 0.6232, 0.9706], ["O", "1a", 0.7288, 0.837, 0.9886], ["O", "1a", 0.7701, 0.7816, 0.7832], ["N", "1a", 0.2007, 0.7691, 0.8874], ["N", "1a", 0.2951, 0.0879, 0.9252], ["N", "1a", 0.3304, 0.5373, 0.7855], ["N", "1a", 0.4573, 0.6154, 0.7526], ["N", "1a", 0.724, 0.7479, 0.9149], ["N", "1a", 0.7149, 0.2609, 0.6752], ["N", "1a", 0.7401, 0.3864, 0.7081], ["N", "1a", 0.8899, 0.1681, 0.8207], ["H", "1a", 0.0495, 0.606, 0.9161], ["H", "1a", 0.0902, 0.0753, 0.4205], ["H", "1a", 0.0944, 0.6094, 0.6296], ["H", "1a", 0.1194, 0.3262, 0.4548], ["H", "1a", 0.2139, 0.9989, 0.6244], ["H", "1a", 0.3006, 0.7944, 0.1208], ["H", "1a", 0.3373, 0.2456, 0.1449], ["H", "1a", 0.3659, 0.1755, 0.6543], ["H", "1a", 0.4061, 0.4538, 0.4776], ["H", "1a", 0.3677, 0.8376, 0.4222], ["H", "1a", 0.4642, 0.3215, 0.9767], ["H", "1a", 0.4524, 0.8354, 0.8027], ["H", "1a", 0.5089, 0.5515, 0.2216], ["H", "1a", 0.5683, 0.1211, 0.0559], ["H", "1a", 0.6432, 0.5548, 0.5547], ["H", "1a", 0.6685, 0.1896, 0.4848], ["H", "1a", 0.6683, 0.8552, 0.2485], ["H", "1a", 0.7232, 0.631, 0.6578], ["H", "1a", 0.8167, 0.3514, 0.1106], ["H", "1a", 0.8133, 0.0083, 0.7447], ["H", "1a", 0.8329, 0.604, 0.1518], ["H", "1a", 0.877, 0.4086, 0.8391], ["H", "1a", 0.8853, 0.853, 0.5291], ["H", "1a", 0.9891, 0.5919, 0.3221]], "relaxed_in": "r²SCAN+rVV10", "before_relaxation": {"source": "a measured one from the Crystallography Open Database", "space_group": "P1", "cell": {"a": 8.533, "b": 8.944, "c": 10.562, "alpha": 75.5, "beta": 66.91, "gamma": 65.62}, "sites": [["Ag", "1a", 0, 0, 0], ["C", "1a", 0.0216, 0.7868, 0.4615], ["C", "1a", 0.0339, 0.1889, 0.3602], ["C", "1a", 0.0479, 0.3322, 0.3772], ["C", "1a", 0.0751, 0.8399, 0.3194], ["C", "1a", 0.1398, 0.6494, 0.5159], ["C", "1a", 0.1927, 0.6493, 0.8484], ["C", "1a", 0.2485, 0.7533, 0.2346], ["C", "1a", 0.3115, 0.5636, 0.4307], ["C", "1a", 0.3455, 0.1581, 0.9775], ["C", "1a", 0.3626, 0.0051, 0.5377], ["C", "1a", 0.3662, 0.616, 0.2898], ["C", "1a", 0.388, 0.7521, 0.8178], ["C", "1a", 0.4215, 0.2235, 0.0421], ["C", "1a", 0.4417, 0.0975, 0.5647], ["C", "1a", 0.4504, 0.922, 0.4205], ["C", "1a", 0.6092, 0.1054, 0.4741], ["C", "1a", 0.6173, 0.931, 0.3279], ["C", "1a", 0.6548, 0.5509, 0.6622], ["C", "1a", 0.6983, 0.0218, 0.3556], ["C", "1a", 0.8191, 0.1269, 0.7522], ["C", "1a", 0.8356, 0.3317, 0.8047], ["C", "1a", 0.8754, 0.3462, 0.1974], ["C", "1a", 0.8869, 0.4899, 0.2163], ["C", "1a", 0.9467, 0.1958, 0.2699], ["C", "1a", 0.9748, 0.4819, 0.306], ["P", "1a", 0.9246, 0.0147, 0.2399], ["O", "1a", 0.6682, 0.6303, 0.982], ["O", "1a", 0.7397, 0.8337, 0.99], ["O", "1a", 0.7785, 0.7679, 0.7922], ["N", "1a", 0.2125, 0.7773, 0.8805], ["N", "1a", 0.2856, 0.1041, 0.9275], ["N", "1a", 0.342, 0.55, 0.7682], ["N", "1a", 0.467, 0.6189, 0.7491], ["N", "1a", 0.7287, 0.7444, 0.922], ["N", "1a", 0.7316, 0.2526, 0.6804], ["N", "1a", 0.7435, 0.3836, 0.7151], ["N", "1a", 0.8862, 0.169, 0.8312], ["H", "1a", 0.0809, 0.6331, 0.881], ["H", "1a", 0.0839, 0.0869, 0.4099], ["H", "1a", 0.1042, 0.6137, 0.6121], ["H", "1a", 0.1101, 0.3266, 0.438], ["H", "1a", 0.2503, 0.9988, 0.5995], ["H", "1a", 0.2878, 0.7886, 0.1384], ["H", "1a", 0.3401, 0.2496, 0.1322], ["H", "1a", 0.3821, 0.1551, 0.6446], ["H", "1a", 0.3928, 0.4699, 0.4687], ["H", "1a", 0.3983, 0.8578, 0.4025], ["H", "1a", 0.4416, 0.3206, 0.988], ["H", "1a", 0.4506, 0.8184, 0.8212], ["H", "1a", 0.4853, 0.5574, 0.2314], ["H", "1a", 0.5352, 0.1437, 0.049], ["H", "1a", 0.6595, 0.5502, 0.5712], ["H", "1a", 0.6644, 0.1678, 0.4929], ["H", "1a", 0.6772, 0.8758, 0.2464], ["H", "1a", 0.7203, 0.6177, 0.6589], ["H", "1a", 0.819, 0.3515, 0.1346], ["H", "1a", 0.8357, 0.0155, 0.75], ["H", "1a", 0.8368, 0.5925, 0.1681], ["H", "1a", 0.8623, 0.4007, 0.8434], ["H", "1a", 0.9057, 0.8446, 0.5204], ["H", "1a", 0.985, 0.5795, 0.3188]]}}, "values": {"formation_energy_eV_per_atom": -0.013, "energy_above_hull_meV_per_atom": 346, "cohesive_energy_eV_per_atom": 4.89, "band_gap_eV": 3.59, "gap_is_direct": false, "least_direct_gap_eV": 3.62, "density_g_per_cm3": 1.63, "volume_Å3_per_atom": 10.25, "magnetic_order": "none", "covalent_groups_of_non_metals_per_formula_unit": {"C18H15P": 1, "C5H6N6": 1, "C2H3N": 1, "NO3": 1}, "dimensions_of_bonding": 1, "is_polar": true, "nearest_neighbours_Å": {"C–H": 1.08, "C–N": 1.16, "O–N": 1.25, "C–C": 1.39, "C–P": 1.82, "Ag–N": 2.28}, "neighbours": {"Ag": "3 N (1 at 2.28, 1 at 2.31 and 1 at 2.64 Å) and 1 P at 2.34 Å [AgN₃P, with angles of 85 to 134°]", "C1, C2, C3, C5, C7, C8, C10, C11, C14, C15, C16, C17, C22, C23 and C25": "1 H at 1.08 to 1.09 Å and 2 C at 1.39 to 1.40 Å (C–C–C 120°)", "C4, C19 and C24": "2 C at 1.39 to 1.40 Å (119 to 120° apart) and 1 P at 1.82 to 1.83 Å", "C6, C12, C20 and C21": "1 H at 1.08 Å and 2 N at 1.31 to 1.37 Å (N–C–N 109 to 114°)", "C9": "1 N at 1.16 Å and 1 C at 1.44 Å (N–C–C 179°)", "C13": "3 H at 1.09 Å and 1 C at 1.44 Å", "C18": "2 H at 1.09 Å (112° apart) and 2 N at 1.44 and 1.45 Å (N–C–N 111°)", "P": "3 C (2 at 1.82 and 1 at 1.83 Å) and 1 Ag at 2.34 Å", "O1, O2 and O3": "1 N at 1.25 to 1.26 Å", "N1 and N8": "2 C at 1.32 to 1.37 Å (104° apart) and 1 Ag at 2.28 to 2.31 Å", "N2": "1 C at 1.16 Å and 1 Ag at 2.64 Å (C–N–Ag 137°)", "N3 and N6": "1 C at 1.31 to 1.32 Å and 1 N at 1.35 to 1.36 Å (C–N–N 102 to 103°)", "N4 and N7": "2 C at 1.34 to 1.45 Å and 1 N at 1.35 to 1.36 Å", "N5": "3 O (2 at 1.25 and 1 at 1.26 Å)", "H1, H2, H3, H4, H5, H6, H7, H8, H9, H10, H11, H12, H13, H14, H15, H16, H17, H18, H19, H20, H21, H22, H23 and H24": "1 C at 1.08 to 1.09 Å"}, "lowest_mixture_of_other_formulas": [{"formula": "C", "share_of_atoms": 0.399}, {"formula": "NH3", "space_group": "P2_13", "share_of_atoms": 0.312, "formation_energy_eV_per_atom": -0.365, "structure_is_from": "the Materials Project"}, {"formula": "(NH4)7(HPO4)2(PO4)", "space_group": "P2_1", "share_of_atoms": 0.14, "formation_energy_eV_per_atom": -1.047, "structure_is_from": "the Materials Project"}, {"formula": "NH4PO2N2H4", "space_group": "P2_1/c", "share_of_atoms": 0.113, "formation_energy_eV_per_atom": -0.828, "structure_is_from": "the Materials Project"}, {"formula": "C3H6N6", "space_group": "P2_1/c", "share_of_atoms": 0.02, "formation_energy_eV_per_atom": -0.23}, {"formula": "Ag", "share_of_atoms": 0.016}], "energy_above_that_mixture_meV_per_atom": 346}, "measured": ["Measured at 150 K: a = 8.533 Å, b = 8.944 Å, c = 10.562 Å, α = 75.50°, β = 66.91° and γ = 65.62° (Inorganic Chemistry, 2004; COD 4310750). The relaxed volume is 5.4% smaller. In the measured cell, the relaxed fractional coordinates put every atom but H within 0.23 Å of its measured place, and every H within 0.44 Å. A measured place of H is often rough, above all where it was found with X-rays, which hardly see H and put it too near the atom that it is bonded to."], "notes_on_the_results": {"notes": ["DFT reaches this structure both by itself and after a learned potential has taken the relaxation's first steps. No distortion of lower symmetry was looked for, except any that an order of spins or orbitals brings, so the crystal may be unstable against one.", "Its volume ends 5% smaller than in the measured structure from which it began. The calculation leaves out thermal and zero-point expansion.", "The strongest bonds, judged by their lengths, form chains and separate NO₃ groups, and the shortest contact between those is O–H at 2.10 Å. Between atoms other than H it is Ag–O at 3.07 Å.", "No moments survive from a start with parallel spins.", "The band gap is indirect, from the zone-boundary point k = (0.5, 0, 0.5) to the zone-boundary point k = (0, 0, 0.5). The least direct gap lies at the zone-boundary point k = (0.5, 0.5, 0.5). Here k is in the reciprocal axes of the conventional cell."]}, "run_times": {"relaxation_and_ground_state": ["The learned potential PET-MAD, first guess at the structure, which DFT may not use (62 atoms): 75 s on 4 vCPUs (AMD EPYC).", "r²SCAN+rVV10 single point, 2 runs (62 atoms, 18 k-points, spin-polarised): 32 to 33 s each on 16 vCPUs (AMD EPYC).", "r²SCAN+rVV10 relaxation, 4 runs (62 atoms): from 20 s (18 k-points, 2 steps) to 92 s (18 k-points, 16 steps) on 16 vCPUs (AMD EPYC), summing to 3.6 min.", "r²SCAN+rVV10 single point with band energies, 2 runs (62 atoms, 18 k-points): 48 s (bands at 61 k-points) and 51 s (bands at 69 k-points) on 16 vCPUs (AMD EPYC).", "Together these used 1.8 vCPU-hours."]}}